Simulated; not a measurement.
{"material": "amorphous Zn₇₁Si₂₉ oxide", "family": "amorphous oxide semiconductors", "design": {"base": "Zn", "second": "Si", "second_percent": 29, "third": null, "third_percent": 0, "fourth": null, "fourth_percent": 0}, "nominal_atomic_percent": {"O": 56.33, "Si": 12.66, "Zn": 31.0}, "method": "One cell of this glass, which learned potentials quenched from the melt and DFT then relaxed. One cell's values scatter about the glass's. Springs kept the hot anions from pairing. So fast a quench leaves more disorder than a real glass has, and the composition may really crystallise or unmix. VASP then calculated the cells in r²SCAN+rVV10 at one k-point, without spin. A cell counts as relaxed if no force is over 0.15 eV/Å. A learned potential proposes how the ions follow a strain or a field, and directions in which it slides are pinned. That can leave one cell's modulus a fifth too high. The moduli are Voigt's averages, an upper bound. Neighbours are counted within 1.32 times the cation's usual distance to its three nearest anions, and their means are over the cations. The mean bond length averages each kind of bond's median. The formation energy is from the elements' crystals and molecules, whose runs had their own cutoff and k-meshes, with no correction. The electrons' responses are plain r²SCAN's. ε∞ is from our DFT code, by perturbation theory on a 3×3×3 mesh, with the cells as VASP had relaxed them. The ions' part of κ is VASP's, with Born charges from a finite field at one k-point. The spectrum is VASP's, of independent electrons on a 3×3×3 mesh, with the empty bands raised by HSE06's shift. Tauc's line is fitted where α is 30,000 to 200,000 per cm, and no gap is given where it ends well below the cells' lowest transitions. The index is at 633 nm, from our DFT code's ε∞, with that spectrum's dispersion.", "check_against_measurements": {"summary": "Against measurements on dense films and bulk glasses of oxides and oxynitrides, this method's mean error, and its root-mean-square error in a change, were: density 1% low and 5% (45 cases); Young's modulus 18% low and 21% (29 cases); index 1% high and 3% (34 cases); dielectric constant κ 3% low and 37% (76 cases); Tauc gap 13% low and 23% (31 cases, and 1 with no value). Over amorphous materials of all sorts, they were 1% high and 2% for 50 bond lengths, and 1% high and 13% for 53 coordination numbers. No formation energy or thermal conductivity was compared. Those cases had ε∞ from VASP's finite field at one k-point, so the index and κ with our DFT code's ε∞ haven't been compared with measurements.", "properties": {"density": {"bar": "met", "least_change_taken_as_resolved": "12%"}, "Young's modulus": {"bar": "missed, with an error in a change of 21% (23% among films), against a bar of 11% and 64% for predicting no change", "least_change_taken_as_resolved": "26%"}, "refractive index": {"bar": "missed, with an error in a change of 4.1% among films, against a bar of 3.5% and 19% for predicting no change", "least_change_taken_as_resolved": "7%"}, "dielectric constant κ": {"bar": "missed, with an error in a change of 37% (45% among films), against a bar of 15% and 90% for predicting no change", "least_change_taken_as_resolved": "57%"}, "mean bond length": {"bar": "missed, with an error in a change of 2.7% among films, against a bar of 2% and 22% for predicting no change", "least_change_taken_as_resolved": "4%"}, "mean coordination number": {"bar": "missed, with an error in a change of 13% (15% among films), against a bar of 10% and 69% for predicting no change", "least_change_taken_as_resolved": "17%"}}}, "atoms_in_the_cell": {"O": 58, "Si": 13, "Zn": 32}, "density_g_per_cm3": 4.289, "youngs_modulus_gpa": 77.561, "mean_coordination": 4.067, "mean_bond_length_angstrom": 1.884, "formation_energy_ev_per_atom": -2.058, "static_dielectric_constant": 8.958, "refractive_index": 1.812, "bulk_modulus_gpa": 68.531, "shear_modulus_gpa": 29.572, "electronic_dielectric_constant": 3.192, "hse06_gap_between_levels_at_gamma_ev": 3.201, "failures": [], "structure_from_the_learned_potential": {"cubic_cell_side_angstrom": 11.052, "positions_angstrom": {"O": [[10.642, 5.741, 9.769], [2.945, 2.741, 1.346], [2.852, 5.983, 9.152], [6.266, 4.025, 8.144], [5.703, 0.507, 4.267], [4.494, 9.189, 8.958], [0.567, 3.526, 5.563], [6.551, 2.176, 10.838], [5.64, 6.575, 8.957], [3.293, 3.213, 9.05], [3.019, 7.605, 2.97], [4.714, 0.84, 8.78], [6.387, 8.095, 0.059], [1.836, 0.351, 11.048], [6.779, 10.31, 9.272], [1.204, 4.37, 7.944], [4.063, 3.777, 4.192], [9.857, 3.239, 7.647], [9.658, 6.149, 7.319], [6.287, 6.049, 5.587], [6.235, 4.74, 10.719], [0.625, 8.444, 10.306], [6.578, 3.094, 5.46], [0.617, 2.889, 10.629], [1.182, 6.744, 5.594], [6.202, 3.682, 2.071], [3.177, 7.952, 0.373], [9.702, 1.907, 5.541], [8.049, 5.738, 9.265], [8.485, 3.799, 0.725], [10.748, 3.558, 2.252], [7.102, 10.449, 1.746], [9.935, 10.551, 3.383], [8.592, 2.366, 2.961], [10.315, 10.544, 9.333], [1.121, 9.133, 2.158], [0.666, 1.26, 7.297], [7.585, 1.391, 7.884], [7.623, 10.142, 5.36], [8.927, 7.802, 5.178], [7.484, 8.277, 7.299], [1.408, 8.838, 7.369], [3.563, 4.666, 6.872], [5.447, 9.042, 4.367], [3.542, 7.695, 6.408], [1.916, 9.131, 4.794], [9.523, 9.519, 0.501], [8.79, 4.875, 4.478], [4.683, 10.863, 0.737], [3.267, 1.819, 5.914], [9.015, 7.55, 2.166], [9.587, 9.995, 6.779], [5.423, 10.372, 6.753], [9.612, 1.397, 0.842], [9.268, 8.005, 9.358], [4.264, 5.789, 1.559], [3.268, 10.37, 2.868], [1.692, 5.894, 1.093]], "Si": [[10.21, 9.1, 10.177], [5.358, 10.449, 8.372], [9.441, 2.807, 1.622], [6.52, 5.242, 9.14], [2.981, 6.8, 1.549], [9.472, 6.416, 8.9], [2.329, 9.097, 3.245], [5.999, 10.298, 5.231], [1.957, 8.069, 6.059], [8.437, 8.939, 6.191], [10.861, 2.44, 6.627], [2.767, 4.588, 8.28], [6.878, 3.524, 0.614]], "Zn": [[5.285, 10.366, 2.665], [11.051, 0.939, 10.745], [3.381, 1.728, 7.701], [4.868, 2.094, 4.89], [6.471, 0.266, 0.106], [4.642, 9.158, 10.932], [9.551, 0.069, 5.069], [5.363, 4.498, 6.179], [8.661, 0.338, 2.306], [2.498, 2.245, 10.491], [8.096, 6.194, 6.122], [7.822, 8.69, 1.239], [10.298, 8.953, 2.42], [2.561, 3.574, 5.39], [8.957, 6.521, 3.627], [10.157, 3.49, 4.16], [0.452, 10.405, 7.497], [3.923, 7.402, 8.271], [8.063, 2.698, 6.632], [1.307, 6.589, 10.251], [0.314, 5.478, 6.597], [7.276, 3.667, 3.769], [3.097, 0.752, 1.54], [6.955, 8.204, 9.157], [1.816, 9.5, 0.348], [5.599, 6.455, 0.446], [10.838, 3.832, 9.219], [8.622, 11.016, 8.384], [1.277, 3.949, 1.195], [5.096, 7.444, 5.33], [4.221, 3.904, 2.322], [6.191, 2.202, 8.885]]}}, "structure_relaxed_by_dft": {"cubic_cell_side_angstrom": 10.944, "positions_angstrom": {"O": [[10.53, 5.718, 9.749], [2.932, 2.745, 1.401], [2.825, 5.922, 9.136], [6.24, 4.003, 8.0], [5.721, 0.518, 4.185], [4.319, 9.09, 8.824], [0.594, 3.486, 5.553], [6.427, 2.156, 10.661], [5.559, 6.537, 8.758], [3.313, 3.162, 8.939], [3.036, 7.62, 3.065], [4.514, 0.805, 8.575], [6.333, 7.993, 0.033], [1.854, 0.393, 10.923], [6.623, 10.173, 9.141], [1.191, 4.31, 7.898], [4.115, 3.83, 4.235], [9.79, 3.094, 7.68], [9.545, 6.028, 7.277], [6.239, 6.002, 5.338], [6.083, 4.698, 10.586], [0.657, 8.407, 10.188], [6.553, 3.043, 5.431], [0.675, 2.906, 10.578], [1.151, 6.624, 5.44], [6.142, 3.628, 2.042], [3.18, 7.884, 0.434], [9.708, 1.809, 5.566], [7.94, 5.722, 9.247], [8.379, 3.791, 0.685], [10.63, 3.553, 2.254], [7.035, 10.341, 1.679], [9.918, 10.465, 3.297], [8.509, 2.33, 2.941], [10.216, 10.493, 9.234], [1.143, 9.05, 2.114], [0.852, 1.243, 7.328], [7.409, 1.352, 7.797], [7.607, 10.002, 5.271], [8.983, 7.705, 5.088], [7.46, 8.1, 7.168], [1.341, 8.614, 7.343], [3.535, 4.716, 6.823], [5.454, 8.94, 4.191], [3.486, 7.64, 6.238], [1.744, 9.114, 4.792], [9.442, 9.456, 0.51], [8.74, 4.785, 4.491], [4.584, 10.754, 0.723], [3.216, 1.807, 5.813], [8.965, 7.395, 2.088], [9.535, 9.882, 6.734], [5.366, 10.182, 6.615], [9.494, 1.413, 0.789], [9.183, 7.968, 9.25], [4.252, 5.781, 1.691], [3.21, 10.385, 2.971], [1.671, 5.89, 1.209]], "Si": [[10.126, 9.047, 10.076], [5.208, 10.321, 8.221], [9.336, 2.808, 1.596], [6.423, 5.213, 9.018], [2.967, 6.786, 1.651], [9.366, 6.365, 8.848], [2.275, 9.098, 3.275], [5.987, 10.167, 5.113], [1.881, 7.956, 5.965], [8.428, 8.808, 6.102], [10.845, 2.389, 6.64], [2.759, 4.549, 8.23], [6.775, 3.486, 0.564]], "Zn": [[5.231, 10.266, 2.592], [0.024, 0.974, 10.647], [2.965, 1.575, 7.61], [4.862, 2.039, 4.925], [6.382, 0.267, 0.06], [4.624, 9.058, 10.775], [9.525, 0.022, 4.994], [5.291, 4.489, 6.008], [8.579, 0.329, 2.267], [2.559, 2.257, 10.419], [7.996, 6.122, 6.043], [7.757, 8.575, 1.224], [10.215, 8.825, 2.384], [2.566, 3.591, 5.352], [8.935, 6.395, 3.577], [10.068, 3.372, 4.159], [0.456, 10.235, 7.505], [3.824, 7.308, 8.108], [8.007, 2.695, 6.637], [1.309, 6.55, 10.226], [0.3, 5.415, 6.53], [7.193, 3.643, 3.742], [3.03, 0.786, 1.604], [6.879, 8.109, 9.013], [1.87, 9.449, 0.322], [5.544, 6.388, 0.507], [10.718, 3.83, 9.212], [8.498, 10.919, 8.291], [1.285, 3.953, 1.251], [4.95, 7.319, 5.059], [4.201, 3.889, 2.361], [5.93, 2.196, 8.694]]}}, "run_times": ["r²SCAN response to a field in our DFT code, 4 runs (101 to 103 atoms): 27 to 34 s each on one H100."]}